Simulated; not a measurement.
{"formula": "MgRh6Ir", "space_group": "Fm-3m", "property": "optical response and colour of a metal", "method": {"name": "r²SCAN", "program": "dft", "known_error": "In our tests on 21 metals, its reflectance near 633 nm missed the measured one by 4 percentage points in the median, but by 19 to 28 in copper, TiN and AuAl₂, and in an earlier test by 38 in VN."}, "notes": ["The spectrum is that of independent particles, without local fields or spin–orbit coupling. The free electrons' damping isn't calculated, but taken as 0.1 eV. The transitions between bands are smeared by 0.1 eV, and their lifetimes, which would smooth peaks and dips, are left out.", "A reflectance is a flat surface's at normal incidence, and the colour is that of its mirror reflection in daylight. They and ε are means over polarisations. The film is free-standing and has that mean ε, and the sunlight is AM1.5G. The sphere is far smaller than the wavelength, and a value for a range is a mean over photon energy.", "The lowest plasmon is taken as the first energy at which ε₁ rises through zero with an ε₂ under 2, or under 5 if that zero is sharp. The strongest peak of energy loss can lie far higher. Over 8 eV ε₁ often grazes zero, so the plasmon can be many eV wide, and another zero could have counted. Its energy hasn't been tested against measurement."], "structure": {"cell": {"a": 7.633}, "sites": [["Mg", "4a", 0, 0, 0], ["Rh", "24d", 0, 0.25, 0.25], ["Ir", "4b", 0.5, 0.5, 0.5]], "relaxed_in": "r²SCAN", "starting_structure": "a guess, made by putting other elements into another crystal's structure, and relaxing or resizing it with learned potentials"}, "values": {"unscreened_plasma_energy_of_free_electrons_eV": 7.47, "lowest_plasmon_eV": 22.06, "interband_onset_eV": null, "reflectance_percent": {"450 nm": 75, "550 nm": 82, "633 nm": 83, "650 nm": 83}, "permittivity_at_633_nm": {"ε1": -35, "ε2": 26}, "interband_ε2": {"0.5 eV": 189, "0.75 eV": 97, "1 eV": 61, "1.25 eV": 53, "1.5 eV": 41, "2 eV": 23, "3 eV": 12, "5 eV": 4.5}, "plasmonic_quality_−ε1/ε2_at_633_nm": 1.3, "colour_CIELAB": {"L*": 92, "a*": -1, "b*": 5, "C*": 5}, "sunlight_absorbed_by_an_opaque_piece_percent": 18, "daylight_through_a_10_nm_film_percent": 14, "absorption_of_a_small_sphere_in_water_um2_per_um3": {"400 to 700 nm": 9.0, "700 to 1350 nm": 1.6}, "mean_interband_ε2_from_800_to_2500_nm": 77}, "ground_state": {"method": "r²SCAN", "program": "dft", "energy_above_hull_meV_per_atom": 0, "magnetic_order": "none"}, "notes_on_the_results": {"notes": ["The mean ε₁ first rises through zero at 8.34 eV, but with an ε₂ of 2.1 that is too damped to count as a plasmon. With such a loss a zero counts only if its width is under a fifth of its energy, and this one's width is 2.43 eV. The lowest zero that is sharp, or has little loss, is the plasmon at 22.06 eV.", "The mean ε₂ of the transitions between bands is already over 1 at 0.3 eV, the lowest energy that is looked at, so no onset is given. A clear window, in which it stays under 1 just above the plasmon, is looked for only where the plasmon lies under 5 eV.", "The absorption of a small sphere of it in water has no strong, clear peak between 0.5 and 5 eV, but rises to 114 μm² per μm³ by 5 eV. The sphere's plasmon needs ε₁ near −3.5 and a small ε₂."]}, "run_times": {"this_property": ["r²SCAN single point with independent-particle optics (8 atoms, 8×8×8 k-mesh, 138 bands, k·p interpolation between the k-points): 47 s on 4 vCPUs (AMD EPYC)."]}}